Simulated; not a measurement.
{"formula": "LaInTe2", "space_group": "R3m", "property": "refractive index and optical absorption", "method": {"name": "r²SCAN+rVV10 by independent particles, moved to HSE06's gap, without excitons, local fields, phonons or spin–orbit coupling", "program": "dft", "known_error": "In our tests on 54 crystals with direct gaps over 1.2 eV, it missed the refractive index measured below the gap by 3% on average, while Abbe numbers were about a quarter too high, and absorption near the edge was often only half the measured."}, "notes": ["r²SCAN+rVV10 misplaces the f levels of La, so the transitions from or to them are unreliable.", "Coordinates of k are in the reciprocal axes of the conventional cell.", "The remaining notes are on the crystal's structure and ground state.", "The crystal lies 148 meV per atom above another structure of this formula, one from Alexandria in space group Amm2.", "Without spin–orbit coupling, a narrow gap in r²SCAN+rVV10 of a compound of Sb, Te, Hg or Tl can be too wide as well as too narrow."], "caution": "Some of these results are doubtful; see the notes after them.", "values": {"refractive_index_at_long_wavelengths": 3.13, "electronic_permittivity": 9.78, "refractive_index_at_589_nm": 4.0, "refractive_index_at_589_nm_by_polarisation": {"across c": 3.8, "along c": 4.42}, "birefringence_at_long_wavelengths": 0.243, "birefringence_at_589_nm": 0.616, "abbe_number": null, "onset_of_direct_absorption_at_1_per_μm_eV": 1.86, "onset_above_band_gap_eV": 1.08, "onset_of_direct_absorption_at_10_per_μm_eV": 1.96, "direct_absorption_at_589_nm_per_μm": 15, "efficiency_of_an_ideal_solar_cell_0.5_μm_thick_by_direct_absorption_percent": 7.7}, "structure": {"cell": {"a": 4.582, "c": 24.551}, "sites": [["La", "3a", 0, 0, 0], ["In", "3a", 0, 0, 0.1697], ["Te", "3a", 0, 0, 0.4072], ["Te", "3a", 0, 0, 0.5898]], "relaxed_in": "r²SCAN+rVV10", "starting_structure": "a calculated one from the Alexandria database"}, "ground_state": {"method": "r²SCAN+rVV10", "program": "dft", "energy_above_hull_meV_per_atom": 148, "magnetic_order": "none"}, "notes_on_the_results": {"notes": ["Every transition is moved up by 0.26 eV, which makes the least direct gap 1.86 eV, as in HSE06. The band gap in HSE06 is 0.78 eV, and without phonons nothing is absorbed between the two.", "The transition across r²SCAN+rVV10's least direct gap, at a point near k = (0.04, 0.48, 1), is allowed: its Kane energy 2|p|²/m is 1.87 eV, as a mean over polarisations (0.81 across c and 4.0 along c).", "Up to 9 eV, the mean ε₂, smoothed by 0.1 eV, has peaks of 15 at 3.1 eV and 16 at 4.4 eV.", "Light of 589 nm lies above the direct gap, so the index there is the real part of a complex one, which we haven't tested and which can change fast with the wavelength. The mean index doesn't rise from 656 nm to 486, where it is 4.15 and 3.90, so it has no Abbe number.", "Sunlight (AM1.5G) offers 55.8 mA/cm² above the band gap of 0.78 eV, of which a film 500 nm thick on a mirror, with no reflection at its front, absorbs 17.9 by direct transitions. With only the radiative loss of a perfect absorber with that gap, a film's efficiency would be 7.7%. With so indirect a gap a real film also absorbs with a phonon's help, as silicon does, and could be far more efficient.", "Spin–orbit coupling, which is left out, narrows the least direct gap by 0.11 eV, and may move the onsets by as much.", "The onsets share the error of HSE06's gap. In our tests on 27 semiconductors to which it gave under 1 eV, HSE06 missed the measured gap by 0.2 eV on average."]}, "run_times": {"this_property": ["HSE06 single point with band energies (4 atoms, 108 k-points, bands at 3 k-points): 20 s on 16 vCPUs (AMD EPYC).", "r²SCAN+rVV10 single point with independent-particle optics (4 atoms, 256 k-points, 66 bands, k·p interpolation between the k-points): 32 s on 4 vCPUs (AMD EPYC).", "r²SCAN+rVV10 single point with independent-particle optics (4 atoms, 256 k-points, 1 k-point for the optics, 22 empty bands): 20 s on 4 vCPUs (AMD EPYC).", "Together these used 8.8 vCPU-minutes."]}}